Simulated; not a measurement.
{"formula": "Mo3Ga", "space_group": "Pm-3n", "property": "relaxed structure and ground state", "method": {"name": "revPBE", "program": "dft", "in_general": "The crystal is relaxed with density functional theory in a plane-wave PAW code, using revPBE, a GGA functional, with spin. DFT starts from a learned potential's guess (PET-MAD or PET-OMat) where that lies near the starting structure, and from the starting structure too where the guess goes far. A few collinear magnetic orders are tried wherever a moment survives, and the relaxation keeps the starting symmetry unless such an order lowers it. All this is at 0 K, for perfectly ordered crystals, without zero-point energy, spin–orbit coupling, a Hubbard U or long-range dispersion forces."}, "structure": {"cell": {"a": 4.983}, "sites": [["Mo", "6c", 0.25, 0, 0.5], ["Ga", "2a", 0, 0, 0]], "relaxed_in": "revPBE", "starting_structure": "a measured one from the Crystallography Open Database", "before_relaxation": {"space_group": "Pm-3n", "cell": {"a": 4.945}, "sites": [["Mo", "6c", 0.25, 0, 0.5], ["Ga", "2a", 0, 0, 0]]}}, "values": {"volume_Å3_per_atom": 15.46, "density_g_per_cm3": 9.6, "formation_energy_eV_per_atom": -0.151, "band_gap_eV": 0.0, "magnetic_order": "none"}, "measured": ["Measured at 300 K: a = 4.945 Å (Routledge et al., Chemistry of Materials, 2021; COD 4003990). The relaxed volume is 2.3% larger."], "notes_on_the_results": {"notes": ["Relaxed Mo₃Ga: space group Pm-3n, 8 atoms in the primitive cell, 15.46 Å³ per atom, 9.60 g/cm³", "Neighbours: Mo has 10 Mo (2 at 2.49 and 8 at 3.05 Å) and 4 Ga at 2.79 Å. Ga has 12 Mo at 2.79 Å [icosahedron].", "Formation energy: −0.151 eV per atom, from bcc Mo (space group Im-3m) and α-Ga (space group Cmce).", "Magnetism: no moments. No lower state came from starting with parallel spins.", "Band gap (revPBE): none, so it is a metal. The density of states at the Fermi level, averaged over about 0.1 eV, is 0.49 per eV per atom."]}, "run_times": {"this_calculation": ["revPBE single point, 5 runs (8 atoms): from 3 s (256 k-points, light settings) to 5 s (686 k-points) on 4 vCPUs (AMD EPYC), summing to 20 s.", "revPBE relaxation (8 atoms, 500 k-points, 5 steps): 6 s on 4 vCPUs (AMD EPYC).", "revPBE single point with band energies (8 atoms, 500 k-points, bands at 100 k-points): 6 s on 4 vCPUs (AMD EPYC).", "Together these used 2.1 vCPU-minutes."]}}